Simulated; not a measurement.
{"formula": "HfVI6", "space_group": "P-31m", "property": "band gap", "method": {"name": "HSE06, without phonons or spin–orbit coupling, but for the values that name the coupling", "program": "dft", "known_error": "In our tests on 44 magnetic insulators of 3d metals, HSE06 missed the measured gap, mostly an edge of absorption, by 0.7 eV on average, and was usually too wide."}, "notes": ["Whether the gap is direct is judged in the zone of the magnetic cell, which is twice as large as the crystal's primitive cell and folds its bands.", "Excitations within a partly filled d shell can absorb light far below this gap.", "That is with the moments along c, and is only an estimate, since a magnet's band edges may be other states in the two methods.", "The remaining notes are on the crystal's structure and ground state.", "r²SCAN+U+rVV10 can choose the wrong magnetic order, or give one to a crystal that really has none."], "structure": {"cell": {"a": 7.179, "c": 6.748}, "sites": [["Hf", "1a", 0, 0, 0], ["V", "1b", 0, 0, 0.5], ["I", "6k", 0.3186, 0, 0.2497]], "relaxed_in": "r²SCAN+U+rVV10 (U = 1 eV on V)", "starting_structure": "a calculated one, made by putting other elements into a structure from the Materials Project or the Crystallography Open Database and relaxing it with the learned potential PET-OMat"}, "values": {"band_gap_eV": 2.52, "gap_type": "indirect, but nearly direct", "least_direct_gap_eV": 2.55, "band_gap_with_spin_orbit_eV": 2.44, "sizes_of_the_largest_moments_within_atomic_spheres_μB": {"V": 2.6}}, "ground_state": {"method": "r²SCAN+U+rVV10", "program": "dft", "energy_above_hull_meV_per_atom": 1, "band_gap_eV": 1.94, "band_gap_with_spin_orbit_eV": 1.86, "magnetic_order": "antiferromagnetic"}, "notes_on_the_results": {"notes": ["The gap with spin–orbit coupling is HSE06's, less the 0.08 eV that the coupling takes from the gap in r²SCAN+U+rVV10 on this structure."]}, "run_times": {"this_property": ["HSE06 single point with band energies (16 atoms, 18 k-points, bands at 3 k-points, spin-polarised): 97 s on 32 vCPUs (Intel Xeon)."]}}